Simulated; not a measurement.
{"formula": "In2Si2O7", "space_group": "C2/m", "property": "electric field gradients and quadrupole couplings", "method": {"name": "r²SCAN", "program": "dft", "known_error": "In our tests on 74 crystals, 83 quadrupole couplings of various elements lay typically 10% from the measured ones, and within 25% four times in five, though small ones can be far off."}, "notes": ["The gradients are for atoms at rest. Vzz is the tensor's principal value of largest size. A coupling is the size of eQVzz/h, for the isotope's tabulated quadrupole moment Q (Stone, IAEA, INDC(NDS)-0833, 2021). A site's number counts its element's sites in the structure's order.", "Spin–orbit coupling is left out, which can move the gradients at and beside In. In our tests it moved some heavy elements' by next to nothing, and Bi's in Bi₂Se₃ by over half.", "The remaining notes are on the crystal's structure and ground state.", "The gap in r²SCAN is typically 20 to 30% too narrow, by our tests."], "values": {"sites": {"In": {"Vzz_1e21_V_per_m2": 8.86, "asymmetry": 0.26, "Vzz_axis": "at 86° to its shortest bond (to O)", "isotope": "115In", "quadrupole_coupling_size_MHz": 165, "highest_NQR_line_MHz": 27.4}, "Si": {"Vzz_1e21_V_per_m2": 1.88, "asymmetry": 0.47}, "O1": {"Vzz_1e21_V_per_m2": 9.27, "asymmetry": 0.15, "isotope": "17O", "quadrupole_coupling_size_MHz": 5.74, "highest_NQR_line_MHz": 1.71}, "O2": {"Vzz_1e21_V_per_m2": -7.85, "asymmetry": 0.45, "isotope": "17O", "quadrupole_coupling_size_MHz": 4.86, "highest_NQR_line_MHz": 1.41}, "O3": {"Vzz_1e21_V_per_m2": -7.17, "asymmetry": 0.57, "isotope": "17O", "quadrupole_coupling_size_MHz": 4.44, "highest_NQR_line_MHz": 1.26}}}, "structure": {"cell": {"a": 6.65, "b": 8.634, "c": 4.711, "beta": 102.82}, "sites": [["In", "4g", 0, 0.3078, 0], ["Si", "4i", 0.2201, 0, 0.4101], ["O", "2c", 0, 0, 0.5], ["O", "4i", 0.3897, 0, 0.7171], ["O", "8j", 0.2349, 0.1558, 0.2186]], "relaxed_in": "r²SCAN", "starting_structure": "a measured one from the Crystallography Open Database"}, "ground_state": {"method": "r²SCAN", "program": "dft", "energy_above_hull_meV_per_atom": 0, "magnetic_order": "none"}, "notes_on_the_results": {"notes": ["By Löwdin's projections, In's p orbital along the axis of Vzz holds 0.34 electrons, and the two across it 0.37 each on average. These counts move charge from anions to cations, so they compare only between sites with like neighbours, and to about 0.03 electron. So small an imbalance says little about the gradient."]}, "run_times": {"this_property": ["r²SCAN single point with electric field gradients (11 atoms, 288 k-points): 19 s on 4 vCPUs (Intel Xeon).", "r²SCAN single point (11 atoms, 288 k-points): 31 s on 4 vCPUs (Intel Xeon).", "Together these used 3.3 vCPU-minutes."]}}